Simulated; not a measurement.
{"formula": "MgZn7Se8", "space_group": "F-43m", "property": "a dopant's or impurity's charge states, levels and formation energy", "of": {"defect": "Er on Mg's site"}, "series": ["Guests on Mg's site in MgZn7Se8 (F-43m)", "Er on Mg's site in different crystals"], "results": {"r²SCAN": {"method": {"name": "r²SCAN supercell at one k-point, searched from several starting structures in PBEsol, corrected for its size, and set against HSE06's band edges, with the energies of the states that are stable or nearly so from a larger supercell of 128 atoms, with the 4f electrons of Er held in the core, as many as Er³⁺ has", "program": "VASP 6.6.1 for the supercells and the alignment of the band edges, and our DFT code for the host's permittivities, gap in HSE06 and competing phases, with our own scripts for the search, the relaxations and the size correction", "known_error": "As it's run here, 16 levels of single donors were 0.12 eV from measured ones on average, or 39% of their mean depth. It gave no value for 4 more, which may be the harder ones. The tests of the method as it's run here weren't blind: the calculation, and our rules for which values count, were refined after results on those cases had been seen, though nothing was fitted to them. With earlier builds and no larger supercell, a blind test missed our pass mark on 20 donors, whose depths were 0.15 eV from measured ones on average (75% of the mean depth). Any level at which the 4f shell of Er gains or loses an electron is missing, and so is any charge that needs one. Formation energies were checked only for 8 interstitial 3d metals in Si, and were 0.43 eV (16%) from measured ones on average, and mostly too low.", "formation_energies": "They are VASP's, all raised by 0.07 eV, which is our DFT code's difference from it on single points at a charge of +1, each with its own elements. That is because VASP's PAW files here are lighter."}, "values": {"host_band_gap_in_HSE06_eV": 2.5, "stable_charges": [1, 0], "transition_levels": [{"charges": "+1/0", "rests_on": "a hydrogen-like model with r²SCAN's band mass", "above_valence_band_eV": 2.47, "below_conduction_band_eV": 0.02, "kind": "shallow donor"}], "formation_energy_with_fermi_level_at_valence_band_top_eV": {"+1": -0.39, "0": 2.09, "-1": 5.22}, "formation_energy_with_fermi_level_in_mid_gap_eV": 0.86, "growth_for_these_energies": {"favours_the_defect": "most", "chemical_potentials_from_elements_at_0_K_eV": {"Er": -2.82, "Mg": -1.24}, "in_equilibrium_with": ["the phases into which the crystal would decompose, in its place", "elemental Zn", "solid ZnSe from the Materials Project", "solid MgSe from the Materials Project", "solid Er₂MgSe₄ from the Materials Project"]}}, "bader_charges": {"method": "Bader's partition of r²SCAN's density in our DFT code, on VASP's structures and spins, in units of e. They are usually much smaller than formal charges.", "by_the_cell's_charge": {"+1": {"guest": 1.86, "atom_that_it_replaces": 1.64, "nearest_neighbours": [{"element": "Se", "count": 4, "mean_charge": -0.98, "in_the_perfect_crystal": -1.04}]}}}, "second_code": {"method": "Our DFT code repeated the stable states in r²SCAN as single points on VASP's structures and spins, with its own PAW files and its own energies of the elements. It then searched each for a lower electronic state, with the spin free and the atoms held. The structures, the band edges, any change in a larger supercell and any hydrogen-like estimate are taken from the first calculation, so those aren't checked.", "formation_energy_from_the_elements_in_mid_gap": {"VASP_eV": -0.78, "dft_eV": -0.72, "difference_as_percent": 8.3}, "search_by_charge": {"+1": "It found no state more than 0.05 eV lower."}}}, "HSE06": {"method": {"name": "HSE06 supercell at one k-point, with the atoms relaxed from where r²SCAN left them after a search in PBEsol, and corrected for its size, with r²SCAN's changes of energy in a larger supercell of 128 atoms, with the 4f electrons of Er held in the core, as many as Er³⁺ has", "program": "Our DFT code, after the semilocal runs in VASP 6.6.1, with our own scripts for the search, the relaxations and the size correction", "known_error": "As it's run here, 19 levels of single donors were 0.10 eV from measured ones on average, or 32% of their mean depth. It gave no value for 1 more, which may be the harder ones. The tests of the method as it's run here weren't blind: the calculation, and our rules for which values count, were refined after results on those cases had been seen, though nothing was fitted to them. With an earlier build of VASP, no larger supercell and the atoms held, a blind test missed our pass mark on 20 donors, whose depths were 0.13 eV from measured ones on average (59% of the mean depth). Any level at which the 4f shell of Er gains or loses an electron is missing, and so is any charge that needs one."}, "values": {"host_band_gap_eV": 2.5, "stable_charges": [1, 0], "transition_levels": [{"charges": "+1/0", "rests_on": "a hydrogen-like model with r²SCAN's band mass", "above_valence_band_eV": 2.47, "below_conduction_band_eV": 0.02, "kind": "shallow donor"}]}}, "DD-RSH-CAM": {"method": {"name": "DD-RSH-CAM supercell at one k-point, with the atoms relaxed from where r²SCAN left them after a search in PBEsol, and corrected for its size, with r²SCAN's changes of energy in a larger supercell of 128 atoms, with the 4f electrons of Er held in the core, as many as Er³⁺ has", "program": "Our DFT code, after the semilocal runs in VASP 6.6.1, with our own scripts for the search, the relaxations and the size correction", "known_error": "As it's run here, 20 levels of single donors were 0.15 eV from measured ones on average, or 50% of their mean depth, and mostly too deep. The tests of the method as it's run here weren't blind: the calculation, and our rules for which values count, were refined after results on those cases had been seen, though nothing was fitted to them. With an earlier build of VASP, no larger supercell and the atoms held, a blind test missed our pass mark on 17 donors, whose depths were 0.19 eV from measured ones on average (79% of the mean depth). Any level at which the 4f shell of Er gains or loses an electron is missing, and so is any charge that needs one."}, "values": {"host_band_gap_eV": 3.2, "stable_charges": [1, 0], "transition_levels": [{"charges": "+1/0", "rests_on": "a hydrogen-like model with r²SCAN's band mass", "above_valence_band_eV": 3.18, "below_conduction_band_eV": 0.02, "kind": "shallow donor"}]}}}, "agreement": "The functionals r²SCAN, HSE06 and DD-RSH-CAM agree that this defect can turn positive (a donor level), and that it is stable at a charge of +1 and 0. A level counts here however deep it is, and needn't dope the crystal. The one level that can be compared is (+1/0): r²SCAN, HSE06 and DD-RSH-CAM make it shallow by the same hydrogen-like model, and differ by under 1% of the gap. These results aren't independent: the hybrids start from r²SCAN's structures and spins, or from each other's, and try no other charge, and r²SCAN takes HSE06's band edges.", "formation_energy_from_the_elements_in_mid_gap": {"about": "The guest comes from its element at 0 K, and any atom that it replaces returns to its own, so no compound limits their chemical potentials. The Fermi level is in the middle of HSE06's gap, and each method has its own lowest charge there. The elements have r²SCAN's structures and magnetic orders in each method, but for weak moments and moves worth under 0.05 eV, and any change that r²SCAN found in a larger supercell is added in each. Unless it's noted otherwise, the r²SCAN and rev-vdW-DF2 values are VASP's, shifted by our DFT code's difference from it on single points in r²SCAN. The HSE06 value comes from the same code and supercells as its levels, with no dispersion forces. The rev-vdW-DF2 value comes from single points in VASP on r²SCAN's structures and spins, at each charge within 0.5 eV of the lowest in r²SCAN. HSE06's and rev-vdW-DF2's formation energies haven't been checked against measurements. The 4f electrons of Er are held in the core, in the metal too, which may move all these values alike by some tenths of an eV.", "r²SCAN": {"program": "VASP, shifted towards our DFT code", "charge": 1, "energy_eV": -0.72}, "HSE06": {"program": "our DFT code", "charge": 1, "energy_eV": -0.75, "by_charge_with_fermi_level_at_valence_band_top_eV": {"+1": -2.0}}, "rev-vdW-DF2": {"program": "VASP, shifted towards our DFT code", "charge": 1, "energy_eV": -0.41}, "agreement": {"on_the_sign": "they agree", "spread_eV": 0.34, "spread_as_percent_of_the_mean_size": 54}}, "explaining_quantities": {"about": "These are for the first supercell, and the charges that came out stable, except those whose energy is only an estimate. Each functional relaxes from the last one's structure, and stops once it's predicted to gain under 8 meV more (16 in r²SCAN, after its first step), so distances may be a few hundredths of an Å off its own minimum, or still the last one's. One k-point can split bonds that should be equal, by as much as 6% for a soft centre in a narrow gap, and so a splitting of that size doesn't show a real distortion. A guest's move off its site may be false too. Orbitals are Kohn–Sham ones at the supercell's one k-point, which misses the band edges, and count from that functional's own valence-band top with no correction for the cell's charge, so they aren't transition levels. The nearest atoms needn't all be bonded.", "host_band_edges_on_r²SCAN's_structure_with_the_mean_potentials_aligned": {"r²SCAN": {"valence_band_top_eV": 0.0, "conduction_band_bottom_eV": 1.95}, "HSE06": {"valence_band_top_eV": -0.34, "conduction_band_bottom_eV": 2.16}}, "host_static_permittivity_in_r²SCAN_principal_values": [9.2, 9.2, 9.2], "r²SCAN": {"moments_and_shares": "within VASP's atomic spheres", "nearest_atoms_of_the_replaced_atom_Å": {"Se": [2.52, 2.52, 2.52, 2.52]}, "by_charge": {"+1": {"nearest_atoms_Å": {"Se": [2.68, 2.68, 2.68, 2.69]}, "guest_off_its_site_Å": 0.04, "largest_move_of_a_host_atom_Å": 0.17, "the_cell's_moment_μB": 0, "highest_filled_orbital": {"eV": -0.2, "percent_on_the_guest": 1}, "lowest_empty_orbital": {"eV": 2.71, "percent_on_the_guest": 1}}}}, "HSE06": {"moments_and_shares": "Hirshfeld's and Voronoi's, in our DFT code", "nearest_atoms_of_the_replaced_atom_Å": {"Se": [2.52, 2.52, 2.52, 2.52]}, "by_charge": {"+1": {"nearest_atoms_Å": {"Se": [2.67, 2.67, 2.67, 2.68]}, "guest_off_its_site_Å": 0.03, "largest_move_of_a_host_atom_Å": 0.16, "the_cell's_moment_μB": 0, "highest_filled_orbital": {"eV": -0.22, "percent_on_the_guest": 1}, "lowest_empty_orbital": {"eV": 3.28, "percent_on_the_guest": 1}}}}, "DD-RSH-CAM": {"moments_and_shares": "Hirshfeld's and Voronoi's, in our DFT code", "nearest_atoms_of_the_replaced_atom_Å": {"Se": [2.51, 2.51, 2.51, 2.51]}, "by_charge": {"+1": {"nearest_atoms_Å": {"Se": [2.66, 2.66, 2.67, 2.67]}, "guest_off_its_site_Å": 0.03, "largest_move_of_a_host_atom_Å": 0.17, "the_cell's_moment_μB": 0, "highest_filled_orbital": {"eV": -0.23, "percent_on_the_guest": 1}, "lowest_empty_orbital": {"eV": 3.97, "percent_on_the_guest": 1}}}}}, "structure": {"host": {"relaxed_in": "r²SCAN", "relaxed_by": "our DFT code", "cell": {"a": 11.404}, "sites": [["Mg", "4a", 0, 0, 0], ["Zn", "4b", 0.5, 0.5, 0.5], ["Zn", "24g", 0.0001, 0.25, 0.25], ["Se", "16e", 0.128, 0.128, 0.128], ["Se", "16e", 0.6251, 0.6251, 0.6251]], "starting_structure": "an ordered model of a disordered alloy, made by putting other elements into a structure from the Materials Project or the Crystallography Open Database and relaxing it with the learned potential PET-OMat"}, "defect_in_r²SCAN": {"supercell_vectors_Å": [[0.0, 11.404, 0.0], [-11.404, 0.0, 0.0], [0.0, 0.0, 11.404]], "the_16_nearest_atoms_from_the_guest_by_charge_Å": {"+1": [["Se", 1.53, -1.58, -1.53], ["Se", 1.53, 1.53, 1.58], ["Se", -1.58, 1.53, -1.53], ["Se", -1.55, -1.55, 1.55], ["Zn", 2.88, 0.0, -2.88], ["Zn", 0.0, 2.88, -2.88], ["Zn", 2.88, 2.88, 0.0], ["Zn", 2.88, -0.06, 2.93], ["Zn", 2.88, -2.93, 0.06], ["Zn", -0.06, 2.88, 2.93], ["Zn", -0.06, -2.94, -2.88], ["Zn", -2.93, -0.06, -2.88], ["Zn", -2.94, 2.88, 0.06], ["Zn", 0.01, -2.92, 2.92], ["Zn", -2.92, -2.92, -0.01], ["Zn", -2.92, 0.01, 2.92]]}}}, "notes": {"on all the methods": ["Charges from +1 to −1 were calculated, in a supercell of 64 atoms whose images lie 11.4 Å apart. There, at one mean-value k-point, away from Γ, VASP relaxed 16 defect structures with PBEsol, and then, with r²SCAN, the best at each charge that the defect held. A relaxation stops, often at its first step in the second functional, once it is predicted to gain under 4 meV more in the first or 8 meV in the second (16 after its first step), and that gain is counted. One that runs out of steps may have up to 50 meV left. The size correction (after Kumagai and Oba) uses a static permittivity of 9.2. Of the structures in PBEsol, 4 began from random distortions, at a charge of +1. Where PBEsol left other forms near the best there, the lowest few were relaxed in r²SCAN too. Last, two in PBEsol began from the best structure of a nearby charge. That stage found no clearly lower state that is counted.", "The 4f electrons of Er are held in the core, so any band edge, level or trapping that they would bring is left out. At a charge of −1 the extra electrons spread widely from each of the search's usual starting structures that settled in PBEsol, whose conduction band lies too low. So three distorted starting structures were relaxed again at a k-point where that band lies 0.82 eV higher. The lowest structure that kept those electrons localised was relaxed in r²SCAN at the usual k-point, and kept them there too.", "Only the nearest neighbours are listed, so longer bonds may be left out.", "Every value leaves out spin–orbit coupling, which in r²SCAN narrows the host's gap by 0.12 eV (6%).", "The host was relaxed with its symmetry kept. On a coarser k-mesh that both codes took, VASP's gap with the supercell's PAW files differs from our DFT code's in HSE06 by −0.019 eV (−0.7%), and in DD-RSH-CAM by −0.023 eV (−0.7%).", "DD-RSH-CAM's share of exact exchange comes from the electronic permittivity in r²SCAN, and wasn't made self-consistent. Fitted to the screening in the random-phase approximation on r²SCAN's bands, its inverse range is 1.22 Å⁻¹.", "The search can still miss a lower structure. In 91 settled defects of a random sample, twelve further random starting structures at each charge that they held lowered the least energy at some Fermi level by over 0.1 eV in 11, in r²SCAN's first supercell. The median of those falls was 0.4 eV (17% of the gap), and the largest 1.9 eV. Counting unstable charges too, 27 of 424 states fell by over 0.1 eV. This record's values include no such further random structures.", "To scale any error here, 0.1 eV is 4% of this crystal's gap in HSE06. The tests and other runs of ours that the methods' notes cite mostly used earlier builds of the programs."], "on r²SCAN": ["Aligned by the mean electrostatic potential, HSE06's valence-band top lies 0.34 eV below r²SCAN's, and its conduction-band bottom 0.20 eV above r²SCAN's, whose gap is 1.95 eV with the supercell's settings. Unless it is said below, a deep level stays put while those edges move, so its depth changes by that edge's shift.", "With r²SCAN, VASP also relaxed the states that are stable or nearly so in a larger supercell, of 128 atoms whose images lie 16.1 Å apart, and corrected them likewise. That changed their energies by +0.02 eV at +1. The results include those changes, while the structures are the first cell's. Any other charge takes the change of the nearest one that was repeated. Counting from the valence-band top, the first cell alone gave (+1/0) shallow, about 0.023 eV from the conduction-band bottom by a hydrogen-like model.", "The level (+1/0) is shallow: no deeper state of its electron was found by a search that began in PBEsol, and a hydrogen-like model with a calculated band mass of 0.14 free-electron masses binds it by roughly 0.023 eV. No negative state was found to be stable in the gap (though the crossing (+1/−1) lies only 0.31 eV inside the conduction band).", "At a charge of +1, it has 4 Se at 2.68 Å, where Mg had 4 Se at 2.53 Å.", "At a charge of −1 it or the atoms near it can rearrange, but the best such structure that was found misses being stable by 0.64 eV where it comes nearest: it has 4 Se at 2.66 to 2.79 Å and 2 Zn at 2.91 to 3.12 Å, where Mg had 4 Se at 2.53 Å, and lies 0.3 Å off the site, and one Zn atom has moved 1.2 Å towards the defect's site.", "These energies put the crystal 8 meV per atom above its competing phases of other formulas, which is within the functional's error, so it is taken as level with them, which narrows the chemical potentials' range or fixes them.", "With the Fermi level less than 0.39 eV above the valence-band top its energy is below zero, so it would form until it had pushed the Fermi level back.", "HSE06 often makes so wide a gap too narrow, by a few tenths of an eV or, in the widest, by over 2 eV, so levels may lie further from one edge or both than is given, and one just inside the true gap may be missed. The edges' error also passes into the formation energies of charged states, and of those with a shallow or localised carrier.", "The chemical potentials rest on energies at 0 K in r²SCAN, by our DFT code, of the elements, the host and any competing phases, each relaxed within its symmetry and searched for lower magnetic states in small cells. Those phases were picked from lists of known and predicted crystals by earlier calculations and learned potentials' estimates, so one may have been missed. Unmeasured cells that seem to be only the host with a little of the guest weren't counted.", "In our DFT code's runs too the 4f electrons of Er were held in the core, which can put a potential that is counted from the metal some tenths of an eV off."], "on HSE06": ["Our DFT code then relaxed the perfect cell and three of the defect's structures in HSE06, on the same lattice. The perfect cell's atoms hardly moved. The valence-band top and the gap of 2.50 eV are HSE06's by our DFT code for the crystal's own cell, whose atoms were relaxed likewise, but on a k-mesh and with its symmetry kept. That hardly changed the gap.", "At each structure's end our DFT code searched for a lower electronic state, with the net spin free. The atoms were held in that search, so it can miss a state that is lower only once they have moved. For the states that count it found none more than 0.03 eV lower.", "With r²SCAN, VASP also relaxed the states that are stable or nearly so in a larger supercell, of 128 atoms whose images lie 16.1 Å apart, and corrected them likewise. That changed their energies by +0.02 eV at +1. HSE06 wasn't run in that cell, and its energies at those charges are given the same changes. Any other charge takes the change of the nearest one that was repeated.", "As the Fermi level rises through the gap, the defect's charge goes from +1 to 0. (+1/0) is shallow: no deeper state of its electron was found, and a hydrogen-like model with a calculated band mass of 0.14 free-electron masses binds it by roughly 0.023 eV. No negative state was found to be stable in the gap (though the crossing (+1/−1) lies only 0.41 eV inside the conduction band).", "Counting from the valence-band top, the study from r²SCAN's energies, in the same gap, has (+1/0) shallow, about 0.023 eV from the conduction-band bottom by a hydrogen-like model.", "At a charge of +1, it has 4 Se at 2.67 Å, where Mg had 4 Se at 2.53 Å.", "In HSE06 some of the charge is in a band at a charge of 0, so that state is left out.", "The defect's own relaxation in HSE06 gained 0.01 eV at +1 and 0.01 eV at −1.", "These further numbers aren't settled. A state at a charge of 0 isn't counted, since some of the charge is in a band. If it is counted, then by HSE06's own states, at +1, 0 and −1, (+1/0) lies 0.56 eV inside the conduction band. The energy of so spread an electron depends on the cell. At its one k-point, the perfect crystal's lowest empty level lies 0.86 eV above the conduction-band bottom, and the electron gains up to 0.09 eV by exchange with itself.", "A shallow level's depth isn't the hybrid's own, since the model takes the mass and permittivity that the study in r²SCAN used. HSE06 often makes so wide a gap too narrow, by a few tenths of an eV or, in the widest, by over 2 eV, so levels may lie further from one edge or both than is given, and one just inside the true gap may be missed."], "on DD-RSH-CAM": ["Our DFT code then relaxed the perfect cell and three of the defect's structures in DD-RSH-CAM, on the same lattice. The perfect cell's atoms moved by up to 0.01 Å, which gained 0.02 eV, and the defect's structures were given the same moves beforehand. The valence-band top and the gap of 3.20 eV are DD-RSH-CAM's by our DFT code for the crystal's own cell, whose atoms were relaxed likewise, but on a k-mesh and with its symmetry kept. That hardly changed the gap. DD-RSH-CAM's share of exact exchange falls from 100% at short range to 16% at long range, which is the inverse of the crystal's electronic permittivity, and is half way between at 0.4 Å.", "At each structure's end our DFT code searched for a lower electronic state, with the net spin free. The atoms were held in that search, so it can miss a state that is lower only once they have moved. For the states that count it found none more than 0.03 eV lower.", "With r²SCAN, VASP also relaxed the states that are stable or nearly so in a larger supercell, of 128 atoms whose images lie 16.1 Å apart, and corrected them likewise. That changed their energies by +0.02 eV at +1. DD-RSH-CAM wasn't run in that cell, and its energies at those charges are given the same changes. Any other charge takes the change of the nearest one that was repeated.", "As the Fermi level rises through the gap, the defect's charge goes from +1 to 0. (+1/0) is shallow: no deeper state of its electron was found, and a hydrogen-like model with a calculated band mass of 0.14 free-electron masses binds it by roughly 0.023 eV. No negative state was found to be stable in the gap (though the crossing (+1/−1) lies only 0.16 eV inside the conduction band).", "Counting from the valence-band top, the study from r²SCAN's energies, in HSE06's gap of 2.5 eV, has (+1/0) shallow, about 0.023 eV from the conduction-band bottom by a hydrogen-like model.", "At a charge of +1, it has 4 Se at 2.67 Å, where Mg had 4 Se at 2.52 Å.", "At a charge of −1 it can rearrange, but the best such structure that was found misses being stable by 0.33 eV where it comes nearest: it has 4 Se at 2.68 to 2.80 Å and 2 Zn at 2.99 to 3.14 Å, where Mg had 4 Se at 2.52 Å, and lies 0.3 Å off the site, and one Zn atom has moved 1.1 Å towards the defect's site.", "In DD-RSH-CAM some of the charge is in a band at a charge of 0, so that state is left out.", "The defect's own relaxation in DD-RSH-CAM gained 0.01 eV at +1 and 0.05 eV at −1.", "These further numbers aren't settled. A state at a charge of 0 isn't counted, since some of the charge is in a band. If it is counted, then by DD-RSH-CAM's own states, at +1, 0 and −1, (+1/0) lies 0.37 eV inside the conduction band. The energy of so spread an electron depends on the cell. At its one k-point, the perfect crystal's lowest empty level lies 0.85 eV above the conduction-band bottom, and the electron gains up to 0.26 eV by exchange with itself.", "A shallow level's depth isn't the hybrid's own, since the model takes the mass and permittivity that the study in r²SCAN used."]}, "run_times": ["HSE06 single point, with a search for lower states, in our DFT code (64 atoms): 631 s on 8 vCPUs (Intel Xeon).", "HSE06 relaxation, with a search for lower states, in our DFT code, 4 runs (64 atoms): 441 to 807 s each on 8 vCPUs (AMD EPYC, Intel Xeon).", "HSE06 band edges of the host in our DFT code, 2 runs (16 atoms): 43 to 107 s each on 16 vCPUs (AMD EPYC, Intel Xeon).", "HSE06 relaxation of the host's own cell in our DFT code (16 atoms): 105 s on 8 vCPUs (Intel Xeon).", "DD-RSH-CAM single point, with a search for lower states, in our DFT code (64 atoms): 526 s on 8 vCPUs (AMD EPYC).", "DD-RSH-CAM relaxation, with a search for lower states, in our DFT code, 4 runs (64 atoms): 620 to 2,736 s each on 8 vCPUs (AMD EPYC, Intel Xeon).", "DD-RSH-CAM band edges of the host in our DFT code, 2 runs (16 atoms): 77 to 197 s each on 16 vCPUs (AMD EPYC, Intel Xeon).", "DD-RSH-CAM relaxation of the host's own cell in our DFT code (16 atoms): 224 s on 8 vCPUs (Intel Xeon).", "HSE06 single point of a reference in our DFT code, 2 runs (2 atoms): 21 to 46 s each on 8 vCPUs (AMD EPYC, Intel Xeon).", "r²SCAN single point, with a search for lower states, in our DFT code, 2 runs (64 atoms): 138 to 223 s each on 8 vCPUs (Intel Xeon).", "r²SCAN single point of a reference in our DFT code, 2 runs (2 atoms): 3 to 5 s each on 8 vCPUs (AMD EPYC)."]}